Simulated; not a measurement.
{"property": "core-level binding energies and their shifts (XPS)", "surface": "hydroxylated monoclinic ZrO₂(-111), with 4.5 bridging OH per nm²", "species": "F2 (fluorine), after a reaction on the surface. It is split into 2 × F (bonded to the surface's Zr). Within the adsorbate 1 F–F bond opened. Within the slab 1 Zr–O bond opened and 1 O–O bond formed.", "structure_from": "r²SCAN+rVV10 in our DFT code relaxed it, after a search with a learned potential. That search was for the whole adsorbate and met this product on the way, so other products may lie lower, and the barrier to it wasn't calculated. In that functional it lies at -4.43 eV from the clean slab and the free adsorbate.", "series": ["Core levels of the products of the adsorption of the halogens on hydroxylated monoclinic ZrO₂(-111), with 4.5 bridging OH per nm², changing the halogen", "Core levels of the products of the adsorption of fluorinating gases on hydroxylated monoclinic ZrO₂(-111), with 4.5 bridging OH per nm², changing the gas", "Core levels of the products of the adsorption of F2 on hydroxylated crystalline oxides, changing the oxide", "Core levels of the products of the adsorption of F2 on monoclinic ZrO₂(-111), changing how the surface is ended"], "slab": "The slab was cut from the bulk crystal, with 3 trilayers, of which the lowest is held. Water was split on it, at places that were sought with the learned potential PET-MAD and ranked in r²SCAN+rVV10. Its back has the same ending, which is held too. Here its cell has 12 H, 78 O, 36 Zr and 2 F in all, on 1.33 nm², which makes 0.75 of the added species per nm². Every OH bridges two Zr, whereas half of those on the like face of HfO₂ are terminal, so the two differ in their sites as well as their cation.", "definition": "A binding energy is the energy that takes one electron out of that atom's core shell, with the other electrons relaxed and the nuclei held, as in the main line of an X-ray photoelectron spectrum (XPS). It counts from the clean face's vacuum level, with the substrate's own lines held where they are on the clean face, as spectra are aligned in practice. A measured spectrum counts from the sample's Fermi level, and so lies several eV lower, so it's the distances between the lines here, the substrate's included, that compare with one. A shift is this line less the other, so that a positive one is a higher binding energy. Its initial-state part is the change in the depth of the shell's Kohn–Sham level without a hole, and its final-state part is the rest, which is negative where the hole is better screened. Satellites, multiplets and vibrations are left out.", "method": "Plane-wave PAW DFT in VASP 6.6.1, in r²SCAN, HSE06 and PBEsol, all on that one structure, with a cutoff of 450 eV, real-space projectors, Gaussian smearing of 0.05 eV, the Γ point, and the Coulomb kernel cut off across the vacuum. The PAW files are H, O, Zr_sv and F. Each energy is the difference of two self-consistent total energies, with and without the hole (ΔSCF). The hole is spherical and has no spin, and the rest of the core is frozen. The runs have no spin. The electron leaves the slab. Our own classical correction turns the thin slab, with a hole in every cell, into a thick solid with one hole. It treats the hole as a charge in a layered dielectric (after Komsa and Pasquarello, Phys. Rev. Lett. 110, 095505, 2013), whose permittivity is the slab's own answer to a field in r²SCAN. With a hole the bands' fillings are held, with few or no empty bands, so VASP's warnings of too few bands and of their order are expected. The energy is minimised until a step gains under 3 meV, or for at most 16 steps (twice, if those still gain over 30), in PBEsol from the ground state's orbitals, and then in each other functional from the last one's. That aims at the state which grows out of the ground state, though where the hole pulls an empty level down, electrons can drift into it. Charges are Bader's, from critic2, and count the hole's own. They're only a rough guide to a shift, since a hole makes its atom's basin swell, and the border between two atoms of one element moves easily. So a species' gain of Bader electrons overstates what the hole draws from the slab, most of all where its atom is bonded to the surface. A bond here is a distance within about 0.4 Å of the sum of two covalent radii.", "scale": "The calculation gives only differences, so each functional is made to match one measured line of each element, which no shift depends on: F 1s at 694.31 eV in HF gas (as given by Beach, 1985); Zr 3d5/2 at 178.8 eV from the Fermi level in zirconium (as given by the X-Ray Data Booklet), with HSE06 made to match r²SCAN on ZrCl4 gas instead; O 1s at 539.9 eV in H2O gas (as given by Ozaki et al., 2016). ", "known_errors": "Our lab check was on OH, water and small molecules on oxides, half of them on TiO₂. r²SCAN missed 14 measured shifts between two lines of one element in one sample by 0.30 eV on average, or 11% of their mean size (HSE06 by 0.31 eV and PBEsol by 0.29 eV), and by 1.1 at most, and had the right sign in 14 of the 14 of 0.2 eV or more. It missed 4 distances between lines of unlike elements by 0.34 eV on average, or 0.16% (HSE06 by 0.26 eV and PBEsol by 0.53 eV), and by 0.5 at most. That met our own marks. It had no case like this one, with such a species on this sort of substrate, so these values' errors may be larger. A transition metal's own line in a compound is less sure: r²SCAN missed 6 measured shifts of Ti, Cr, Fe and Co between gases by 0.45 eV on average, or 18% (HSE06 by 0.30 eV). The scale of Zr is set in a metallic crystal, and carries over to other materials less well. On such scales r²SCAN's binding energies of gases were off from measurements by -0.1 to +0.1 eV for Sn, -1.2 to -0.3 eV for Ti, -1.1 to -0.3 eV for Cr, +0.3 to +0.4 eV for Fe and +0.2 to +0.9 eV for Co (at most 0.3%), and no other element was tested. A distance between such a line and another element's has that error too, and shifts between like compounds should be surer. On the molecules by which we chose the PAW files, r²SCAN's shifts differed on average from those of all-electron PySCF, whose whole core relaxes, by 0.03 eV for F (3%; 8 molecules; 0.01 eV in the final-state part alone), 0.05 eV for Zr (2%; 4 molecules; 0.05 eV in the final-state part alone) and 0.03 eV for O (2%; 8 molecules; 0.05 eV in the final-state part alone). In tests on a few insulators and semiconductors, a line moved by 0.03 eV on average and 0.16 at most with the holes twice as far apart, at the same coverage (21 holes, in PBEsol); by 0.03 eV on average and 0.10 at most with a thicker slab (9 holes, in PBEsol); by 0.01 eV on average and 0.08 at most with a finer k-mesh (15 holes, in PBEsol); by 0.03 eV on average and 0.13 at most with a cutoff of 600 eV and exact projectors (9 holes, in r²SCAN). Between our thin slabs of one compound, the distance of the substrate's own lines from each other varies by up to about 0.4 eV (0.7 in SrTiO₃). No shift of a surface species from a free molecule was checked against measurements, and such a one also has the error of the face's vacuum level. The lines are for this coverage, and include the field of the species in the other cells. In three PBEsol tests outside metals, a quarter of the coverage moved a line by 0.14 to 0.37 eV, or 14 to 27% of the species' change to the vacuum level. A line also depends on its structure: bonds 0.02 Å shorter moved one molecule's Hf 4f by 0.22 eV.", "substrate": {"about": "Its own lines are of a hole on one atom near the clean slab's middle, which is only 5 Å under its outermost atoms, moved by their initial-state shifts to the mean of that element's atoms there.", "binding_energy_eV": {"Zr 3d5/2": {"r²SCAN": 186.1, "HSE06": 186.12, "PBEsol": 185.78}, "O 1s": {"r²SCAN": 534.66, "HSE06": 534.63, "PBEsol": 534.83}}, "standard_deviation_of_those_atoms'_levels_in_r²SCAN_eV": {"Zr": 0.05, "O": 0.22}, "electronic_permittivity_in_the_slab's_middle_in_r²SCAN": 4.9, "change_of_the_vacuum_level_from_the_clean_face's_in_r²SCAN_eV": 0.35}, "lines": [{"line": "F 1s", "atom": "F1", "which_is": "F, bonded to Zr of the surface", "atoms_like_it_with_itself": 2, "bond_lengths_ang": {"surface Zr": [1.99]}, "hydrogen_bonds": ["accepted from O, 1.89 Å from the H"], "height_over_the_clean_face's_outermost_heavy_atom_ang": 0.2, "binding_energy_eV": {"r²SCAN": 688.48, "HSE06": 688.4, "PBEsol": 688.54}, "shifts": [{"from": "free F2's F bonded to F", "eV": {"r²SCAN": -8.26, "HSE06": -8.33, "PBEsol": -8.3}, "initial-state_part_in_r²SCAN_eV": -5.15, "final-state_part_in_r²SCAN_eV": -3.11}], "in_r²SCAN": {"bader_charge_without_and_with_the_hole_e": [-0.75, 0.0], "species'_gain_of_bader_electrons_with_the_hole": 0.25, "range_of_the_like_atoms'_initial-state_shifts_from_this_one_eV": [0.0, 0.1], "correction_for_the_hole's_images_already_included_eV": 2.34}}, {"line": "Zr 3d5/2", "atom": "Zr2", "which_is": "surface Zr bonded to 6 O, and to F of the species", "atoms_like_it_with_itself": 2, "bond_lengths_ang": {"O": [2.07, 2.1, 2.12, 2.13, 2.31, 2.34], "species F": [2.05]}, "height_over_the_clean_face's_outermost_heavy_atom_ang": -1.4, "binding_energy_eV": {"r²SCAN": 186.3, "HSE06": 186.33, "PBEsol": 185.98}, "shifts": [{"from": "the substrate's own line", "eV": {"r²SCAN": 0.2, "HSE06": 0.21, "PBEsol": 0.2}, "initial-state_part_in_r²SCAN_eV": -0.02, "final-state_part_in_r²SCAN_eV": 0.22}], "in_r²SCAN": {"bader_charge_without_and_with_the_hole_e": [2.69, 2.76], "correction_for_the_hole's_images_already_included_eV": 2.18}}, {"line": "O 1s", "atom": "O3", "which_is": "surface O bonded to O and 3 Zr", "atoms_like_it_with_itself": 1, "bond_lengths_ang": {"O": [1.46], "Zr": [2.24, 2.31, 2.34]}, "height_over_the_clean_face's_outermost_heavy_atom_ang": -1.1, "doubt": "Its energy was slow to settle, probably as electrons drifted into a level that the hole pulls down. So every functional's value may include some or all of that transfer, and a measured line may be split, or lie higher. ", "binding_energy_eV": {"r²SCAN": 537.71, "HSE06": 537.84, "PBEsol": 537.8}, "shifts": [{"from": "the substrate's own line", "eV": {"r²SCAN": 3.05, "HSE06": 3.21, "PBEsol": 2.97}, "initial-state_part_in_r²SCAN_eV": 2.37, "final-state_part_in_r²SCAN_eV": 0.68}], "in_r²SCAN": {"bader_charge_without_and_with_the_hole_e": [-0.71, -0.41], "correction_for_the_hole's_images_already_included_eV": 2.25}}, {"line": "O 1s", "atom": "O4", "which_is": "surface O bonded to H, O and Zr", "atoms_like_it_with_itself": 1, "bond_lengths_ang": {"H": [1.01], "O": [1.46], "Zr": [2.28]}, "hydrogen_bonds": ["donated to F, 1.56 Å from the H"], "height_over_the_clean_face's_outermost_heavy_atom_ang": 0.2, "doubt": "Its energy was slow to settle, probably as electrons drifted into a level that the hole pulls down. So every functional's value may include some or all of that transfer, and a measured line may be split, or lie higher. ", "binding_energy_eV": {"r²SCAN": 538.55, "HSE06": 538.72, "PBEsol": 538.53}, "shifts": [{"from": "the substrate's own line", "eV": {"r²SCAN": 3.88, "HSE06": 4.09, "PBEsol": 3.7}, "initial-state_part_in_r²SCAN_eV": 3.07, "final-state_part_in_r²SCAN_eV": 0.81}], "in_r²SCAN": {"bader_charge_without_and_with_the_hole_e": [-0.71, -0.46], "correction_for_the_hole's_images_already_included_eV": 2.28}}], "agreement_of_the_functionals": {"shifts_whose_sign_they_agree_on": 4, "shifts_whose_sign_they_disagree_on": 0, "their_mean_span": "0.18 eV, or 5% of the shifts' mean size"}, "clean_face's_top_atoms'_binding_energies_in_r²SCAN_eV": ["O bonded to H and 2 Zr, 0.0 Å deep: 535.68", "O bonded to H and 2 Zr, 0.3 Å deep: 536.22", "Zr bonded to 7 O, 1.2 Å deep: 186.55", "O bonded to 3 Zr, 1.2 Å deep: 534.07", "Zr bonded to 6 O, 1.7 Å deep: 185.88", "O bonded to 4 Zr, 2.6 Å deep: 534.58", "Zr bonded to 7 O, 2.0 Å deep: 186.24", "O bonded to 3 Zr, 1.8 Å deep: 534.34", "O bonded to 3 Zr, 2.8 Å deep: 534.17"], "structure": {"about": "In Å, with z along the outward normal. The atoms with lines are numbered, and the rest of the species and the slab's nearest atoms follow.", "cell_ang": [[11.97, 0.0, 0.0], [-4.981, 11.115, 0.0], [0.0, 0.0, 21.0]], "atoms": ["F1 0.00 0.00 0.00", "Zr2 2.81 -1.91 -1.63", "O3 2.30 0.34 -1.27", "O4 2.44 0.92 0.06", "F 3.16 -1.41 0.33", "H 2.87 0.11 0.49", "H -0.86 -1.68 -0.07", "Zr 0.09 0.63 -1.88", "O 1.50 -3.42 -1.10", "O 4.75 -1.21 -2.03", "O 4.02 -3.64 -1.42", "O 2.75 -2.23 -3.73", "Zr 3.35 2.30 -1.51", "O 0.74 -1.32 -2.48", "O 1.46 2.24 -2.70", "O -1.84 0.02 -1.84", "O 5.02 1.23 -0.54", "O -1.39 -2.38 -0.49", "O 4.31 1.46 -3.05", "H 6.28 -1.26 0.21", "O -0.91 2.45 -1.72", "H 5.55 1.66 0.13", "Zr 5.93 -3.02 -1.91", "O 2.19 4.06 -1.07", "Zr 2.48 -5.29 -1.42", "Zr -0.31 -3.31 -2.18", "O 2.30 0.34 -4.76", "Zr 1.02 -1.26 -4.60"]}, "run_times": ["the ground state of a slab in VASP, in PBEsol and then r²SCAN and then HSE06, with its answer to a field (128 atoms): 3,266 s on 16 vCPUs (AMD EPYC).", "a core hole of a slab in VASP, in PBEsol and then r²SCAN and then HSE06, 4 runs (128 atoms): 1,402 to 4,199 s each on 16 vCPUs (AMD EPYC)."]}